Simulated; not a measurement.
{"formula": "Sr2Cu", "space_group": "Pnma", "property": "Bader charges", "method": {"name": "r²SCAN+rVV10, with Bader's analysis of the density", "program": "our DFT code", "known_error": "In our tests on over 100 crystals, our DFT code's and VASP's mean charges of an element differed by 0.01 e in the median, and by about 0.3 e at most, in perchlorates, where our DFT code's match a calculation with all the electrons."}, "notes": ["Sites are numbered by element in the order of the structure's list, and are given only where an element's atoms differ by 0.05 e or more.", "A Bader charge is not an oxidation state: in a salt it's usually smaller, and in an alloy it also counts how the atoms share the space.", "Our own script averages the atoms' charges, and gives any maximum of the density on a bond between two like atoms of a non-metal or metalloid to those atoms.", "Electrons between the atoms, as in an electride, count as an atom's unless the density has a maximum there."], "structure": {"cell": {"a": 6.788, "b": 4.315, "c": 15.504}, "sites": [["Sr", "4c", 0.1481, 0.25, 0.1618], ["Sr", "4c", 0.3421, 0.25, 0.9098], ["Cu", "4c", 0.4165, 0.25, 0.5121]], "relaxed_in": "r²SCAN+rVV10", "starting_structure": "a calculated one from the Alexandria database"}, "values": {"mean_charges_e": {"Sr": 0.75, "Cu": -1.5}, "charges_of_unlike_sites_e": {"Sr1": 0.66, "Sr2": 0.83}, "mean_basin_volumes_Å3": {"Sr": 37.5, "Cu": 38.5}}, "ground_state": {"method": "r²SCAN+rVV10", "program": "our DFT code", "energy_above_hull_meV_per_atom": 16, "magnetic_order": "none"}, "run_times": {"this_property": ["Our DFT code, r²SCAN+rVV10 single point with Bader charges (12 atoms, 216 k-points): 14 s on 16 vCPUs (AMD EPYC)."]}}